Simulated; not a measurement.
{"formula": "CrNbO4", "space_group": "Pbcn", "property": "a calculation that gave no result", "of": {"calculation": "magnetocrystalline anisotropy", "settings": {"functional": "r2SCAN", "self-consistent": false}}, "method": {"name": "magnetocrystalline anisotropy, for the crystal as relaxed in r²SCAN+U (U = 1 eV on Cr)", "program": "dft"}, "notes": ["The remaining notes are on the crystal's structure and ground state.", "In our tests on oxides, the gap in r²SCAN with a U missed measured ones by 0.5 eV on average, and was about as often too wide as too narrow.", "r²SCAN+U can choose the wrong magnetic order, or give one to a crystal that really has none."], "structure": {"cell": {"a": 4.659, "b": 5.579, "c": 9.946}, "sites": [["Cr", "4a", 0, 0, 0], ["Nb", "4c", 0, 0.3449, 0.25], ["O", "8d", 0.2172, 0.2689, 0.0867], ["O", "8d", 0.2232, 0.0394, 0.3338]], "relaxed_in": "r²SCAN+U (U = 1 eV on Cr)", "starting_structure": "a calculated one from the Alexandria database"}, "ground_state": {"method": "r²SCAN+U", "program": "dft", "energy_above_hull_meV_per_atom": 0, "magnetic_order": "ferromagnetic"}, "notes_on_the_results": {"notes": ["The anisotropy is not settled, since the spins' response to spin–orbit coupling comes out unstable. An unstable response may be the method's fault, or the calculated collinear order may be no minimum."]}, "run_times": {"this_calculation": ["r²SCAN single point with force-theorem magnetic anisotropy, stopped by an error, 3 runs (24 atoms, 40 k-points, spin-polarised): 27 to 46 s each on 16 vCPUs (AMD EPYC), summing to 1.7 min."]}}